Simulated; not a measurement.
{"material": "ZrB₂ on AlN(000-1)", "family": "contacts to nitride semiconductors", "design": {"semiconductor": "AlN", "face": "(000-1)", "contact": "ZrB2"}, "name": "ZrB₂ on AlN(000-1)", "semiconductor": "AlN", "semiconductor_face": "(000-1)", "contact": "ZrB2", "contact_structure": "AlB₂ type", "contact_space_group": "P6/mmm", "spin": "none, so any magnetic order is left out", "terminating_element": null, "segregated_element": null, "method": "Periodic cells of alternating semiconductor and contact, each with two interfaces and its own orientation of the contact, which takes the strain. The learned potential PET-MAD chose each cell's endings and arrangement. Our DFT code then relaxed all but the semiconductor's middle in r²SCAN (PAW, 480 eV). A barrier joins r²SCAN's Fermi level to the bulk's HSE06 band edges through the electrostatic potential in that middle, with spin–orbit coupling in the valence edge. It is the named face's, and the interface energy is the mean of that face's and the opposite one's. The interface energy is against the bulk semiconductor and the strained contact, whose strain energy is the learned potential's, at the chemical potentials given, which are in the middle of any range that is left free, and against the pure element for any added atoms. That with no reservoir has each cell at the potentials that favour it least, of those that the two crystals allow. A relaxation has settled once its forces are under 0.12 eV/Å and the next step promises under 0.03 eV, or once they are under 0.35 eV/Å and two steps have gained under 0.03 eV.", "check_against_measurements": {"summary": "This method failed its comparison with measurements on such contacts. Against published electron barriers of 13 contacts on GaN and AlN, it was 1.16 eV off (root mean square), though studies of n-type and p-type layers differ by more than that among themselves. Within one study, the difference between two contacts was 1.00 eV off, which is worse than the 0.42 eV of predicting none. AlGaN₂, BN, most compounds and interface energies are unchecked. That comparison came before the search was made to favour stoichiometric faces, and a rerun of most of its cases was still worse than predicting none. The calculated gaps of GaN and AlN are 3.15 and 5.61 eV, against a measured 3.43 (Liu et al., MRS Proceedings) and 6.02 (Physical Review B 82, 075208, 2010). So these values are this method's, and aren't known to be a real contact's.", "properties": {}}, "notes": ["with one cell, the barrier is that of the arrangement found, and another search could give a different one", "on this polar face the barrier is rough, as the potential's slope in the semiconductor's middle is followed in a straight line to the face", "every interface is clean and at 0 K; the search lets the outer 3 to 4 Å of each crystal mix, which for a reactive metal can take up most or all of the contact, as that may be only 11 Å thick", "the search is short and can miss the lowest arrangement, and the barriers have no image lowering or band bending", "the k-mesh is shifted to leave out the zone's centre, so states at a band's very edge aren't sampled; a negative barrier means that the Fermi level lies in the band, and its size is rough", "VASP supplied the band edges' small steps from the k-mesh to the true extrema, and the spin–orbit shift", "in choosing the cells, any more or less N than a stoichiometric face has was priced at whichever end of the semiconductor's range of chemical potentials favours it least", "the search could add or remove outer atoms, so the element that meets the contact needn't be the one that usually ends this face"], "electron_barrier_eV": 0.17, "hole_barrier_eV": 5.44, "hse06_band_gap_eV": 5.61, "interface_energy_J_per_m2": 2.33, "interface_energy_with_no_reservoir_J_per_m2": 3.87, "values_are": "means over the cells", "cells_without_a_result": 0, "barrier_standard_error_eV": 0.27, "barrier_standard_error_is": "from the 0.27 eV by which such a contact's cells usually scatter", "chemical_potentials_against_the_elements_eV": {"Al": -1.63, "N": -1.63, "Zr": -1.6, "B": -0.8}, "cells": [{"contact_face": "(0001)", "contact_strains_percent": [-1.9, -1.9], "area_angstrom2": 25.1, "formula": "Al27B24N27Zr15", "electron_barrier_eV": 0.17, "hole_barrier_eV": 5.44, "interface_energy_J_per_m2": 2.33, "rough_electron_barrier_at_the_opposite_face_eV": 3.52, "k_mesh": [6, 6, 1], "largest_force_eV_per_angstrom": 0.028, "relaxation_settled": true, "thickest_mixed_layer_angstrom": 0.0, "contact_atoms": 39, "contact_atoms_over_3.6_angstrom_from_the_semiconductors": 30, "structure_from_the_learned_potential": {"lattice_angstrom": [[4.659, 2.69, 0.0], [-4.659, 2.69, 0.0], [1.555, 0.909, 39.153]], "species": ["B", "B", "B", "B", "B", "B", "Zr", "Zr", "Zr", "Al", "Al", "Al", "N", "N", "N", "Al", "Al", "Al", "N", "N", "N", "Al", "Al", "Al", "N", "N", "N", "Al", "Al", "Al", "N", "N", "N", "Al", "Al", "Al", "N", "N", "N", "Al", "Al", "Al", "N", "N", "N", "Al", "Al", "Al", "N", "N", "N", "Al", "Al", "Al", "N", "N", "N", "Al", "Al", "Al", "N", "N", "N", "Zr", "Zr", "Zr", "B", "B", "B", "B", "B", "B", "Zr", "Zr", "Zr", "B", "B", "B", "B", "B", "B", "Zr", "Zr", "Zr", "B", "B", "B", "B", "B", "B", "Zr", "Zr", "Zr"], "cartesian_positions_angstrom": [[-1.555, 2.679, -14.477], [1.551, 2.679, -14.477], [-0.002, 5.369, -14.477], [-1.555, 4.473, -14.473], [-0.002, 1.783, -14.473], [1.551, 4.473, -14.473], [-3.106, 3.576, -12.687], [-0.0, 3.576, -12.687], [3.106, 3.576, -12.687], [1.554, 2.689, -10.246], [-1.552, 2.689, -10.246], [4.66, 2.689, -10.246], [3.106, 3.586, -9.658], [1.554, 0.896, -9.658], [0.0, 3.586, -9.658], [-3.106, 3.587, -7.739], [-1.552, 0.897, -7.739], [0.0, 3.586, -7.739], [1.554, 2.69, -7.178], [-1.553, 2.69, -7.178], [-4.658, 2.689, -7.178], [-1.552, 2.689, -5.261], [0.001, -0.0, -5.261], [1.554, 2.69, -5.261], [1.554, 0.896, -4.691], [-1.553, 0.896, -4.691], [0.0, 3.586, -4.691], [1.553, 0.897, -2.781], [-1.553, 0.897, -2.781], [0.0, 3.586, -2.781], [-1.553, 2.69, -2.193], [0.0, 0.0, -2.193], [1.553, 2.69, -2.193], [-1.553, 2.69, -0.294], [0.0, 0.0, -0.294], [1.553, 2.69, -0.294], [1.553, 0.897, 0.294], [-1.553, 0.897, 0.294], [0.0, 3.586, 0.294], [1.553, 0.897, 2.193], [-1.553, 0.897, 2.193], [0.0, 3.586, 2.193], [-1.553, 2.69, 2.781], [0.0, 0.0, 2.781], [1.553, 2.69, 2.781], [-1.552, 2.69, 4.66], [0.001, 0.0, 4.66], [1.554, 2.69, 4.66], [1.553, 0.896, 5.294], [-1.553, 0.896, 5.294], [0.0, 3.586, 5.294], [-1.554, 0.897, 7.158], [-0.001, 3.587, 7.158], [1.552, 0.897, 7.158], [1.552, 2.69, 7.807], [-0.0, 0.0, 7.807], [-1.554, 2.69, 7.807], [1.554, 2.692, 9.655], [0.001, 0.002, 9.655], [-1.552, 2.692, 9.655], [-0.0, 3.587, 10.374], [-1.553, 0.897, 10.374], [1.553, 0.897, 10.374], [1.55, 4.482, 12.17], [3.103, 1.792, 12.17], [-0.002, 1.792, 12.17], [-3.108, 3.585, 13.881], [-0.002, 3.585, 13.881], [3.104, 3.585, 13.881], [1.552, 2.688, 13.896], [-1.554, 2.688, 13.896], [-0.001, 5.378, 13.896], [-0.001, 1.792, 15.674], [-3.107, 1.792, 15.674], [3.105, 1.792, 15.674], [-0.001, -0.0, 17.488], [1.552, 2.69, 17.488], [-1.554, 2.69, 17.488], [3.105, 3.585, 17.485], [-0.001, 3.585, 17.485], [1.552, 0.896, 17.485], [-0.0, 1.794, 19.29], [-3.106, 1.794, 19.29], [3.106, 1.794, 19.29], [-0.0, 0.001, 21.092], [1.553, 2.691, 21.092], [-1.553, 2.691, 21.092], [3.106, 3.587, 21.094], [-0.0, 3.587, 21.094], [1.553, 0.897, 21.094], [0.0, 1.795, 22.895], [-3.106, 1.795, 22.895], [3.106, 1.795, 22.895]]}, "structure_relaxed_in_r2scan": {"lattice_angstrom": [[4.659, 2.69, 0.0], [-4.659, 2.69, 0.0], [1.554, 0.902, 39.184]], "species": ["B", "B", "B", "B", "B", "B", "Zr", "Zr", "Zr", "Al", "Al", "Al", "N", "N", "N", "Al", "Al", "Al", "N", "N", "N", "Al", "Al", "Al", "N", "N", "N", "Al", "Al", "Al", "N", "N", "N", "Al", "Al", "Al", "N", "N", "N", "Al", "Al", "Al", "N", "N", "N", "Al", "Al", "Al", "N", "N", "N", "Al", "Al", "Al", "N", "N", "N", "Al", "Al", "Al", "N", "N", "N", "Zr", "Zr", "Zr", "B", "B", "B", "B", "B", "B", "Zr", "Zr", "Zr", "B", "B", "B", "B", "B", "B", "Zr", "Zr", "Zr", "B", "B", "B", "B", "B", "B", "Zr", "Zr", "Zr"], "cartesian_positions_angstrom": [[-1.554, 2.686, -14.528], [1.552, 2.686, -14.528], [-0.001, 5.376, -14.528], [-1.554, 4.48, -14.519], [-0.001, 1.79, -14.519], [1.552, 4.48, -14.519], [-3.107, 3.584, -12.782], [-0.001, 3.584, -12.782], [3.105, 3.584, -12.782], [1.552, 2.688, -10.299], [-1.554, 2.688, -10.299], [4.658, 2.688, -10.299], [3.105, 3.585, -9.666], [1.552, 0.895, -9.666], [-0.001, 3.585, -9.666], [-3.106, 3.585, -7.778], [-1.553, 0.895, -7.779], [-0.0, 3.585, -7.779], [1.552, 2.689, -7.168], [-1.553, 2.689, -7.168], [-4.659, 2.689, -7.168], [-1.553, 2.689, -5.28], [-0.0, -0.001, -5.28], [1.553, 2.689, -5.28], [1.553, 0.896, -4.669], [-1.553, 0.896, -4.669], [-0.0, 3.586, -4.669], [1.553, 0.897, -2.781], [-1.553, 0.897, -2.781], [0.0, 3.586, -2.781], [-1.553, 2.69, -2.193], [0.0, 0.0, -2.193], [1.553, 2.69, -2.193], [-1.553, 2.69, -0.294], [0.0, 0.0, -0.294], [1.553, 2.69, -0.294], [1.553, 0.897, 0.294], [-1.553, 0.897, 0.294], [0.0, 3.586, 0.294], [1.553, 0.897, 2.193], [-1.553, 0.897, 2.193], [0.0, 3.586, 2.193], [-1.553, 2.69, 2.781], [0.0, 0.0, 2.781], [1.553, 2.69, 2.781], [-1.553, 2.69, 4.671], [0.0, 0.0, 4.671], [1.553, 2.69, 4.671], [1.553, 0.897, 5.282], [-1.553, 0.897, 5.282], [-0.0, 3.587, 5.282], [-1.553, 0.897, 7.171], [-0.0, 3.587, 7.171], [1.553, 0.897, 7.171], [1.553, 2.69, 7.779], [-0.0, 0.0, 7.779], [-1.553, 2.69, 7.779], [1.553, 2.691, 9.664], [-0.0, 0.001, 9.664], [-1.553, 2.691, 9.664], [-0.0, 3.588, 10.301], [-1.553, 0.898, 10.301], [1.553, 0.898, 10.301], [1.553, 4.484, 12.132], [3.106, 1.794, 12.132], [-0.0, 1.794, 12.132], [-3.106, 3.588, 13.865], [-0.0, 3.588, 13.865], [3.106, 3.588, 13.865], [1.553, 2.691, 13.884], [-1.553, 2.691, 13.884], [-0.0, 5.38, 13.884], [-0.0, 1.795, 15.67], [-3.106, 1.795, 15.67], [3.106, 1.795, 15.67], [-0.0, 0.001, 17.47], [1.553, 2.691, 17.47], [-1.553, 2.691, 17.47], [3.106, 3.587, 17.46], [-0.0, 3.587, 17.46], [1.553, 0.897, 17.46], [-0.0, 1.794, 19.258], [-3.106, 1.794, 19.258], [3.106, 1.794, 19.258], [-0.0, 0.002, 21.06], [1.553, 2.692, 21.06], [-1.553, 2.692, 21.06], [3.106, 3.587, 21.055], [-0.0, 3.587, 21.055], [1.553, 0.897, 21.055], [-0.0, 1.795, 22.854], [-3.106, 1.795, 22.854], [3.106, 1.795, 22.854]]}}], "notes_on_the_results": {"notes": ["the search could add or remove atoms at the chemical potentials given, as if from a reservoir, and the interface energy includes what that gained; had the two crystals been their only source, with pure elements left over, the same cells would give 3.87 J/m², or less if those elements reacted in turn"]}, "run_times": ["structure search with the learned potential PET-MAD, 2 runs (93 to 210 atoms): 690 to 799 s each on 16 vCPUs (AMD EPYC, Intel Xeon).", "r²SCAN relaxation in our DFT code (93 atoms): 139 s on 16 vCPUs (Intel Xeon).", "r²SCAN single point in our DFT code (93 atoms): 148 s on 16 vCPUs (AMD EPYC)."]}